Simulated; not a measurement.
{"formula": "MgCd2Te3", "space_group": "Cc", "property": "Seebeck coefficient against doping and temperature", "of": {"carriers": "holes"}, "method": {"name": "Boltzmann equation at a constant relaxation time, on r²SCAN's bands with spin–orbit coupling and without rVV10", "program": "The DFT code and BoltzTraP2 26.3.1", "known_error": "In our only tests with gaps over 1 eV in r²SCAN, on three oxides and TiCoSb, whose gaps reach 2.2 eV, it fell short of all 14 measured coefficients, typically by a third."}, "notes": ["BoltzTraP2 interpolated the bands from 226 k-points that symmetry leaves distinct, and misses further points near the edges by about 1 meV.", "Each mass is that of one parabolic band with as many holes and the same conductivity or Seebeck coefficient.", "The values without an axis are for grains of all orientations side by side. In so low a symmetry the axes are the conductivity's principal ones, which are found anew at each doping and temperature.", "While one sign of carrier conducts, the coefficient depends on how the relaxation time changes with energy, and not on its length. The second set of values has scattering in proportion to the density of states, which in doped crystals missed measurements by more, nearly always falling short, and sometimes had the wrong sign.", "The highest power factor is sought among the dopings of 10¹⁷ to 10²¹ per cm³ that give the coefficient the carriers' own sign, and leave the Fermi level within 0.5 eV of the gap.", "Doping only moves the Fermi level in the static crystal's bands, which is crude at 10²¹ per cm³. Phonon drag and polarons are left out, and whether the crystal can be so doped or so heated isn't calculated.", "The remaining notes are on the crystal's structure and ground state.", "The gap in r²SCAN+rVV10 is typically 20 to 30% too narrow, by our tests.", "With spin–orbit coupling a gap in r²SCAN+rVV10 is usually too narrow, so it needn't be nearer the real one than the gap without."], "caution": "Some of these results are doubtful; see the notes after them.", "values": {"net_doping_per_cm3": [1e+18, 1e+19, 1e+20, 1e+21], "seebeck_coefficient_microvolt_per_K": {"300 K": [499, 303, 129, 38], "600 K": [594, 396, 208, 70], "900 K": [650, 452, 259, 96]}, "seebeck_coefficient_with_scattering_by_density_of_states_microvolt_per_K": {"300 K": [442, 249, 87, 14], "600 K": [534, 338, 153, 27], "900 K": [587, 390, 198, 44]}, "seebeck_coefficient_by_axis_microvolt_per_K": {"best conducting": {"300 K": [497, 302, 128, 37], "600 K": [594, 396, 208, 74], "900 K": [651, 453, 261, 102]}, "second": {"300 K": [499, 304, 129, 40], "600 K": [594, 397, 209, 70], "900 K": [652, 454, 261, 96]}, "third": {"300 K": [500, 304, 129, 36], "600 K": [593, 396, 207, 64], "900 K": [647, 449, 256, 91]}}, "conductivity_over_relaxation_time_1e18_per_ohm_m_s": {"300 K": [0.042, 0.41, 4.0, 32], "600 K": [0.039, 0.39, 3.8, 31], "900 K": [0.036, 0.36, 3.5, 29]}, "conductivity_over_relaxation_time_by_axis_1e18_per_ohm_m_s": {"best conducting": {"300 K": [0.042, 0.42, 4.0, 33], "600 K": [0.039, 0.39, 3.8, 32], "900 K": [0.036, 0.36, 3.5, 30]}, "second": {"300 K": [0.042, 0.41, 4.0, 33], "600 K": [0.039, 0.39, 3.8, 32], "900 K": [0.036, 0.36, 3.5, 29]}, "third": {"300 K": [0.041, 0.41, 4.0, 31], "600 K": [0.038, 0.38, 3.7, 30], "900 K": [0.035, 0.35, 3.4, 27]}}, "undoped_seebeck_coefficient_microvolt_per_K": {"900 K": -565}, "undoped_seebeck_coefficient_with_scattering_by_density_of_states_microvolt_per_K": {"900 K": -876}, "undoped_seebeck_coefficient_by_axis_microvolt_per_K": {"best conducting": {"900 K": -567}, "second": {"900 K": -558}, "third": {"900 K": -570}}, "undoped_conductivity_over_relaxation_time_1e18_per_ohm_m_s": {"900 K": 0.00026}, "undoped_conductivity_over_relaxation_time_by_axis_1e18_per_ohm_m_s": {"best conducting": {"900 K": 0.00026}, "second": {"900 K": 0.00026}, "third": {"900 K": 0.00025}}, "undoped_carriers_of_each_sign_per_cm3": {"900 K": 1300000000000000.0}, "fermi_level_below_the_valence_band_top_eV": {"300 K": [-0.08, -0.02, 0.07, 0.3], "600 K": [-0.22, -0.1, 0.03, 0.28], "900 K": [-0.39, -0.21, -0.02, 0.26]}, "conductivity_mass_in_electron_masses": {"300 K": [0.68, 0.68, 0.7, 0.87], "600 K": [0.73, 0.73, 0.75, 0.91], "900 K": [0.79, 0.79, 0.81, 0.97]}, "seebeck_mass_in_electron_masses": {"300 K": [1.0, 1.0, 1.1, 1.3], "600 K": [1.1, 1.1, 1.1, 1.2], "900 K": [1.1, 1.1, 1.1, 1.1]}, "highest_power_factor_over_relaxation_time_1e10_W_per_m_K2_s": {"300 K": 6.6, "600 K": 19, "900 K": 31}, "doping_at_that_power_factor_per_cm3": {"300 K": 1e+20, "600 K": 3e+20, "900 K": 4e+20}, "seebeck_coefficient_at_that_power_factor_microvolt_per_K": {"300 K": 131, "600 K": 131, "900 K": 150}, "gap_of_these_bands_eV": 1.58}, "structure": {"cell": {"a": 7.946, "b": 13.766, "c": 7.953, "beta": 109.47}, "sites": [["Mg", "4a", 0, 0.0829, 0], ["Cd", "4a", 0.0007, 0.2493, 0.5018], ["Cd", "4a", 0.0013, 0.4166, 0.0012], ["Te", "4a", 0.3715, 0.0836, 0.1244], ["Te", "4a", 0.3776, 0.2522, 0.6251], ["Te", "4a", 0.3784, 0.4189, 0.1291]], "relaxed_in": "r²SCAN+rVV10", "starting_structure": "a calculated one from the Alexandria database"}, "ground_state": {"method": "r²SCAN+rVV10", "program": "dft", "energy_above_hull_meV_per_atom": 2, "magnetic_order": "none"}, "notes_on_the_results": {"notes": ["The bands have a gap of 1.58 eV, against a gap of 1.84 eV without spin–orbit coupling.", "Within 0.3 eV of their top, the valence bands have maxima at Γ (one valley, shared by 2 bands).", "The undoped values hang on the gap, and the coefficient above all on the assumption that electrons and holes have the same relaxation time. At 900 K they hold only for a perfect crystal, since a real one's defects can outnumber so few carriers. At 900 K the coefficient can be tens of μV/K off, since the sums count no state over 18 kT from the Fermi level. At 300 and 600 K the gap is too wide for the sums to give them."]}, "run_times": {"this_property": ["r²SCAN single point, 2 runs (12 atoms): 16 s (3×3×3 k-mesh) and 43 s (96 k-points) on 4 vCPUs (Intel Xeon 6975P-C).", "r²SCAN single point with band energies, 2 runs (12 atoms, 3×3×3 k-mesh): 18 s (bands at 5 k-points) and 40 s (bands at 80 k-points) on 4 vCPUs.", "r²SCAN+SOC single point with band energies, 4 runs (12 atoms, 3×3×3 k-mesh): from 29 s (bands at 18 k-points) to 1.9 min (bands at 115 k-points) on 16 vCPUs (AMD EPYC), summing to 4.6 min.", "BoltzTraP2, band interpolation and Boltzmann transport (12 atoms, 14 bands, 226 irreducible k-points): 10 s on 4 vCPUs (Intel Xeon).", "BoltzTraP2, band interpolation and search for valleys (12 atoms, 14 bands, 226 irreducible k-points): 7 s on 4 vCPUs (Intel Xeon).", "Together these used 82 vCPU-minutes."]}}